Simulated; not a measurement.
{"formula": "K2BrClF8", "space_group": "Immm", "property": "effective masses", "method": {"name": "r²SCAN without spin–orbit coupling or phonons, as the bare bands' conductivity masses, averaged over each edge's carriers at 300 K", "program": "The DFT code and BoltzTraP2 26.3.1"}, "notes": ["A carrier's mass is the harmonic mean over directions.", "The distance to the next band is the least at one k-point, among the states within 0.1 eV of the edge.", "A density-of-states mass gives the effective density of states at 300 K, and can lie under the conductivity mass where a band isn't parabolic.", "Coordinates of k are in the reciprocal axes of the conventional cell.", "The remaining notes are on the crystal's structure and ground state.", "The gap of a halide in r²SCAN is typically 25 to 35% too narrow, by our tests."], "caution": "Some of these results are doubtful; see the notes after them.", "values": {"electron_mass_mₑ": 5.8, "electron_masses_by_direction_mₑ": {"along b": 4.8, "along c": 5.3, "along a": 8.6}, "electron_density_of_states_mass_mₑ": 4.4, "effective_density_of_conduction_states_at_300_K_per_cm3": 2.3e+20, "conduction_bottom_at": "zone-boundary point k = (0, 0, 1)", "distance_to_the_next_conduction_band_eV": 0.02, "hole_mass_mₑ": 4.6, "hole_masses_by_direction_mₑ": {"along a": 3.0, "along b": 3.4, "along c": 40}, "hole_density_of_states_mass_mₑ": 5.3, "effective_density_of_valence_states_at_300_K_per_cm3": 3.1e+20, "valence_top_at": "Γ", "distance_to_the_next_valence_band_eV": 0.62}, "structure": {"cell": {"a": 5.184, "b": 6.443, "c": 11.385}, "sites": [["K", "4i", 0, 0, 0.2869], ["Br", "2b", 0, 0.5, 0.5], ["Cl", "2d", 0.5, 0, 0.5], ["F", "4h", 0, 0.2052, 0.5], ["F", "4j", 0.5, 0, 0.1686], ["F", "8l", 0, 0.3025, 0.1142]], "relaxed_in": "r²SCAN", "starting_structure": "a calculated one, made by putting other elements into a structure from the Materials Project or the Crystallography Open Database and relaxing it with the learned potential PET-OMat"}, "ground_state": {"method": "r²SCAN", "program": "dft", "energy_above_hull_meV_per_atom": 26, "magnetic_order": "none"}, "notes_on_the_results": {"on_the_method": {"known_error": "We have no test on bands as narrow as its electrons' and holes', whose masses depend strongly on the functional, and whose real carriers often hop as small polarons."}}, "run_times": {"this_property": ["r²SCAN single point with band energies (12 atoms, 48 k-points, bands at 54 k-points): 18 s on 4 vCPUs (Intel Xeon).", "r²SCAN single point with band energies, 3 runs (12 atoms, 48 k-points): from 5 s (bands at 172 k-points) to 25 s (bands at 320 k-points) on 16 vCPUs, summing to 45 s.", "BoltzTraP2, band interpolation and Boltzmann transport (12 atoms, 4 bands, 190 irreducible k-points): 5 s on 4 vCPUs (Intel Xeon).", "Together these used 14 vCPU-minutes."]}}